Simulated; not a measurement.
{"formula": "Zr6In2C", "space_group": "P4/mmm", "property": "electric field gradients and quadrupole couplings", "method": {"name": "r²SCAN", "program": "dft", "known_error": "In our tests on 74 crystals, none a known magnet or with a U, 83 quadrupole couplings lay typically 10% from the measured ones, but small ones can be far off, and in four salts with nearly degenerate d orbitals Fe's Mössbauer splittings were mostly 1.6 to 3 times too large."}, "notes": ["The gradients are for atoms at rest. Vzz is the tensor's principal value of largest size. A coupling is the size of eQVzz/h, for the isotope's tabulated quadrupole moment Q (Stone, IAEA, INDC(NDS)-0833, 2021). A site's number counts its element's sites in the structure's order.", "Spin–orbit coupling is left out, which can move the gradients at and beside In. In our tests it moved some heavy elements' by next to nothing, and Bi's in Bi₂Se₃ by over half.", "The gradients are those of the magnetic state, whose order, uneven filling of the orbitals or slight distortion can give a site a gradient or an asymmetry that the structure's symmetry forbids. Where it makes a site's atoms differ, the largest is given. An NQR line leaves out the hyperfine field of that order, which would split it."], "caution": "Some of these results are doubtful; see the notes after them.", "values": {"sites": {"Zr1": {"Vzz_1e21_V_per_m2": -8.0, "asymmetry": 0.36, "isotope": "91Zr", "quadrupole_coupling_size_MHz": 34.1, "highest_NQR_line_MHz": 9.97}, "Zr2": {"Vzz_1e21_V_per_m2": -22.0, "asymmetry": 0.08, "isotope": "91Zr", "quadrupole_coupling_size_MHz": 93.8, "highest_NQR_line_MHz": 28.1}, "Zr3": {"Vzz_1e21_V_per_m2": -14.7, "asymmetry": 0.0, "isotope": "91Zr", "quadrupole_coupling_size_MHz": 62.3, "highest_NQR_line_MHz": 18.7}, "In": {"Vzz_1e21_V_per_m2": -0.23, "asymmetry": 0.0, "Vzz_axis": "along c", "isotope": "115In", "quadrupole_coupling_size_MHz": 4.29, "highest_NQR_line_MHz": 0.716}, "C": {"Vzz_1e21_V_per_m2": 0.23, "asymmetry": 0.0}}}, "structure": {"cell": {"a": 4.562, "c": 8.9}, "sites": [["Zr", "2e", 0, 0.5, 0.5], ["Zr", "2f", 0, 0.5, 0], ["Zr", "2g", 0, 0, 0.2592], ["In", "2h", 0.5, 0.5, 0.2502], ["C", "1a", 0, 0, 0]], "relaxed_in": "r²SCAN", "starting_structure": "a calculated one, made by putting other elements into a structure from the Materials Project or the Crystallography Open Database and relaxing it with the learned potential PET-OMat"}, "ground_state": {"method": "r²SCAN", "program": "dft", "energy_above_hull_meV_per_atom": 39, "magnetic_order": "antiferromagnetic"}, "notes_on_the_results": {"notes": ["At In, a coarser mesh of k-points changes the gradient by 7%.", "By Löwdin's projections, In's p orbital along the axis of Vzz holds 0.89 electrons, and the two across it 0.90 each on average. These counts move charge from anions to cations, so they compare only between sites with like neighbours, and to about 0.03 electron. In our tests an imbalance of under 0.2 electron followed the gradient poorly.", "At Zr1, Zr2, Zr3 and C, a coarser mesh of k-points may change the gradient by up to a quarter, or by 0.04 × 10²¹ V/m² where it is small.", "The remaining notes are on the crystal's structure and ground state.", "DFT often gives a metal weak moments that the real one lacks, so this one's may not be real."]}, "run_times": {"this_property": ["r²SCAN single point with electric field gradients, 2 runs (9 atoms, spin-polarised): 51 s (980 k-points) and 2.8 min (2,250 k-points) on 16 vCPUs (AMD EPYC).", "r²SCAN single point (9 atoms, 486 k-points, spin-polarised): 47 s on 16 vCPUs (AMD EPYC).", "Together these used 70 vCPU-minutes."]}}